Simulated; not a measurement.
{"formula": "Sc2Zn3Ga", "space_group": "Pmm2", "property": "Bader charges", "method": {"name": "r²SCAN, with Bader's analysis of the density", "program": "our DFT code", "known_error": "In our tests on over 100 crystals, our DFT code's and VASP's mean charges of an element differed by 0.01 e in the median, and by about 0.3 e at most, in perchlorates, where our DFT code's match a calculation with all the electrons."}, "notes": ["A Bader charge is not an oxidation state: in a salt it's usually smaller, and in an alloy it also counts how the atoms share the space.", "Our own script averages the atoms' charges, and gives any maximum of the density on a bond between two like atoms of a non-metal or metalloid to those atoms.", "Electrons between the atoms, as in an electride, count as an atom's unless the density has a maximum there."], "caution": "The crystal's structure or ground state is in some doubt; see the notes after the results.", "values": {"mean_charges_e": {"Sc": 1.49, "Zn": -0.7, "Ga": -0.89}, "mean_basin_volumes_Å3": {"Sc": 12.0, "Zn": 19.2, "Ga": 21.4}}, "structure": {"cell": {"a": 3.216, "b": 4.297, "c": 7.455}, "sites": [["Sc", "1a", 0, 0, 0], ["Sc", "1b", 0, 0.5, 0.4999], ["Zn", "1c", 0.5, 0, 0.3372], ["Zn", "1c", 0.5, 0, 0.6681], ["Zn", "1d", 0.5, 0.5, 0.8298], ["Ga", "1d", 0.5, 0.5, 0.1651]], "relaxed_in": "r²SCAN", "starting_structure": "a calculated one from the Open Quantum Materials Database"}, "ground_state": {"method": "r²SCAN", "program": "our DFT code", "energy_above_hull_meV_per_atom": 19, "magnetic_order": "ferromagnetic", "kind_of_order_is_decided_in_this_method": false}, "notes_on_the_results": {"notes": ["The remaining notes are on the crystal's structure and ground state.", "The magnetic order is undecided, since a rougher run with opposed spins, which are slight within the atomic spheres, ended near or below parallel spins and wasn't followed up. DFT often gives a metal weak moments that the real one lacks, so this one's may not be real."]}, "run_times": {"this_property": ["Our DFT code, r²SCAN single point with Bader charges (6 atoms, 880 k-points, spin-polarised): 2.2 min on 4 vCPUs (AMD EPYC)."]}}